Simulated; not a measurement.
{"formula": "Sr3MgRu2O9", "space_group": "P-3m1", "property": "refractive index and optical absorption", "method": {"name": "r²SCAN by independent particles, moved to HSE06's gap, without excitons, local fields, phonons or spin–orbit coupling", "program": "dft", "known_error": "We have no test on magnets, and in our tests on 54 other crystals with direct gaps over 1.2 eV, it missed the refractive index measured below the gap by 3% on average."}, "notes": ["The onsets share the error of HSE06's gap. In our one test on a magnet of a 4d or 5d metal HSE06's gap was about 2 eV wider than the measured one, and in 44 magnetic insulators of 3d metals it missed by 0.7 eV on average.", "The remaining notes are on the crystal's structure and ground state.", "r²SCAN can choose the wrong magnetic order, or give one to a crystal that really has none."], "caution": "Some of these results are doubtful; see the notes after them.", "structure": {"cell": {"a": 5.562, "c": 6.815}, "sites": [["Sr", "1a", 0, 0, 0], ["Sr", "2d", "1/3", "2/3", 0.3371], ["Mg", "1b", 0, 0, 0.5], ["Ru", "2d", "1/3", "2/3", 0.8288], ["O", "3e", 0.5, 0, 0], ["O", "6i", 0.1713, 0.8287, 0.6727]], "relaxed_in": "r²SCAN", "starting_structure": "a calculated one from the Alexandria database"}, "values": {"refractive_index_at_long_wavelengths": 2.43, "electronic_permittivity": 5.92, "refractive_index_at_589_nm": 2.69, "refractive_index_at_589_nm_by_polarisation": {"across c": 2.65, "along c": 2.75}, "birefringence_at_long_wavelengths": 0.046, "birefringence_at_589_nm": 0.098, "abbe_number": null, "onset_of_direct_absorption_at_1_per_μm_eV": 2.87, "onset_above_band_gap_eV": 0.3, "onset_of_direct_absorption_at_10_per_μm_eV": 3.0, "direct_absorption_at_589_nm_per_μm": 0, "efficiency_of_an_ideal_solar_cell_0.5_μm_thick_by_direct_absorption_percent": 6.8}, "ground_state": {"method": "r²SCAN", "program": "dft", "energy_above_hull_meV_per_atom": 0, "magnetic_order": "antiferromagnetic"}, "notes_on_the_results": {"notes": ["Every transition is moved up by 1.33 eV, which makes the least direct gap 2.62 eV, as in HSE06. The band gap in HSE06 is 2.57 eV, and without phonons nothing is absorbed between the two.", "The transition across r²SCAN's least direct gap, at M, is forbidden or nearly so: its Kane energy 2|p|²/m is under 0.01 eV. No transition at that point up to 3.0 eV higher has a mean Kane energy of 1 eV.", "Some polarisation reaches 1 per μm at 2.73 eV, and at 2.91 eV all of them do, a spread of 0.19 eV. By axis, it is first reached at 2.91 eV across c and 2.73 eV along c.", "Up to 10 eV, the mean ε₂, smoothed by 0.1 eV, has peaks of 13 at 3.1 eV, 6.9 at 4.4 eV, 6.1 at 6.3 eV and 5.3 at 8.0 eV.", "The mean index rises by 0.3282 from 656 to 486 nm, for an Abbe number of 5.1, which doesn't count, since the crystal absorbs at or near those wavelengths.", "Sunlight (AM1.5G) offers 5.4 mA/cm² above the band gap of 2.57 eV, of which a film 500 nm thick on a mirror, with no reflection at its front, absorbs 3.3 by direct transitions. With only the radiative loss of a perfect absorber with that gap, a film's efficiency would be 6.8%. That is as uncertain as the absorption near the edge.", "The shift exceeds the gap that it corrects, so the strength of the absorption near the edge is uncertain. Where that absorption is strong, the index is uncertain too, even at long wavelengths. In a magnet one shift for all transitions is crude, and those within an ion's own shell, which colour many such crystals, are missing.", "The remaining notes are on the crystal's structure and ground state.", "Without a U, the gap in r²SCAN of a compound with moments on an open d shell can be several times too narrow.", "The ground state leaves out spin–orbit coupling, which is strong on Ru, and can change or remove the moments, and with them the order and any gap."]}, "run_times": {"this_property": ["HSE06 single point with band energies (15 atoms, 36 k-points, bands at 3 k-points, spin-polarised): 39 s on 16 vCPUs (AMD EPYC).", "r²SCAN single point with independent-particle optics (15 atoms, 288 k-points, 130 bands, k·p interpolation between the k-points, spin-polarised): 49 s on 16 vCPUs (AMD EPYC).", "r²SCAN single point with independent-particle optics (15 atoms, 288 k-points, 1 k-point for the optics, 45 empty bands, spin-polarised): 33 s on 16 vCPUs (AMD EPYC).", "Together these used 32 vCPU-minutes."]}}